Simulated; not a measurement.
{"conductor": "Ir (fcc)", "boundary": "Σ43 (335)[1-10] symmetric tilt boundary", "disorientation_deg": 60.8, "series": ["The resistance of grain boundaries in Ir (fcc): symmetric tilt about [1-10]", "The resistance of the Σ43 (335)[1-10] symmetric tilt boundary in cubic conductors"], "method": "Landauer transmission at zero bias between two semi-infinite perfect crystals, from plane-wave PAW DFT in our DFT code, in r²SCAN, PBEsol, LAK (the meta-GGA of Lebeda, Aschebrock and Kümmel) and PBEsol+SOC (with spin–orbit coupling), all on one structure. The junction's potential comes from a slab of 92 atoms, with about 15 Å or more of each crystal, k-points that span 38 Å or more, a Gaussian smearing of 0.1 eV and no search for lower electronic states. The program then solved that slab again with Fermi–Dirac occupations at 300 K, on k-points that it chose for an error of 1% in the resistance (301 inequivalent ones in r²SCAN, where the table of runs counts the first run's). Each crystal's potential comes from a bulk run of its own. The plane waves fade out smoothly around 570 eV in r²SCAN, 330 eV in PBEsol, 570 eV in LAK and 330 eV in PBEsol+SOC. The conductance per area, G, is averaged over the electrons' energies at 300 K, with the atoms at rest, and is summed over 439 inequivalent k-points in r²SCAN, which the program refined. With G₁ and G₂ the perfect crystals' ballistic conductances, the specific resistance is 1/G − (1/G₁ + 1/G₂)/2, a formula that takes the arriving electrons' directions to be randomised. 1 fΩ m² is 10⁻¹⁵ Ω m².", "structure_found_by": "The clean boundary is flat, ordered and at 0 K. 11,054 trials on interatomic potentials, ranked by the learned potential PET-MAD, proposed its forms. r²SCAN relaxed the best in a periodic bicrystal, whose boundaries are about 12 Å apart, and this is the lowest that ended soundly, or the simplest that ties with it. It was then set between two perfect crystals at r²SCAN's lattice, which were held at the offset of that bicrystal's grains, and r²SCAN relaxed the 24 Å between them again, in a slab with about 7 Å or more of each.", "tests": "On 15 ordered grain boundaries in 11 conductors, 25 Å of each crystal in the slab changed the resistance by at most 0.5%. Relaxing a region about 10 Å thicker around each of those boundaries changed its resistance by at most 2%. As a second code, SIESTA with TBtrans repeated 200 of our smaller ordered boundaries in PBEsol, on the same structures and by the same formula. Of those, 95 had a guest, and 183 were drawn at random. It gave no result on 2 more. Our DFT code's whole resistance differed from SIESTA's by a median 1.3%, and by at most 20%.", "lab_check": "This method missed its lab check. As a share of what measured polycrystals show for each boundary crossed, which is itself uncertain by up to twofold, the median resistance of clean coincidence boundaries was about 90% in Al, 20% in Cu and 20% in Ni. Against less certain measurements it was about 50% in Au and 80% in Mo. Aluminium's coherent twin resisted 9 times as much as in its one measurement, in each of two programs. Earlier studies by this method missed too, as real boundaries in bulk metals resisted more than the calculated ones.", "results": {"r²SCAN": {"specific_resistance_fOhm_m2": 0.598, "conductance_per_fOhm_m2": 0.9032, "perfect_crystal's_ballistic_conductance_per_fOhm_m2": 1.97, "percent_of_channels_reflected": 54.0, "program's_estimate_of_the_k_sum's_error_in_the_conductance_percent": 0.8}, "PBEsol": {"specific_resistance_fOhm_m2": 0.591, "conductance_per_fOhm_m2": 0.9124, "perfect_crystal's_ballistic_conductance_per_fOhm_m2": 1.98, "percent_of_channels_reflected": 53.9, "program's_estimate_of_the_k_sum's_error_in_the_conductance_percent": 0.8}, "LAK": {"specific_resistance_fOhm_m2": 0.625, "conductance_per_fOhm_m2": 0.8764, "perfect_crystal's_ballistic_conductance_per_fOhm_m2": 1.94, "percent_of_channels_reflected": 54.8, "program's_estimate_of_the_k_sum's_error_in_the_conductance_percent": 0.8}, "PBEsol+SOC": {"specific_resistance_fOhm_m2": 0.641, "conductance_per_fOhm_m2": 0.8506, "perfect_crystal's_ballistic_conductance_per_fOhm_m2": 1.87, "percent_of_channels_reflected": 54.5, "program's_estimate_of_the_k_sum's_error_in_the_conductance_percent": 0.9}}, "range_across_methods_as_percent_of_their_mean": 8.2, "resistivity_that_one_such_boundary_across_a_line_every_10_nm_would_add_uOhm_cm": {"r²SCAN": 5.98, "PBEsol": 5.91, "LAK": 6.25, "PBEsol+SOC": 6.41}, "copper_calculated_likewise": {"boundary": "Σ43 (335)[1-10] symmetric tilt boundary", "specific_resistance_fOhm_m2": {"r²SCAN": 0.14, "PBEsol": 0.139, "LAK": 0.145}, "this_boundary's_over_that": {"r²SCAN": 4.3, "PBEsol": 4.3, "LAK": 4.3}}, "the_boundary": {"about": "In r²SCAN, for the clean boundary in the periodic bicrystal. A bond joins atoms within 3.28 Å. An atom is disturbed if its neighbours lie, as a root mean square, over a tenth of the shortest bond from their places in either grain. The grains are distorted even in their middles, so the bicrystal's two boundaries interact. ", "lattice_constants_A": [3.845, 3.845, 3.845], "energy_J_m2": 1.444, "excess_volume_A3_per_A2": 0.22, "repeat's_area_A2": 24.2, "the_boundary's_plane_is": "no mirror or glide plane", "disturbed_atoms_per_nm2": 37.1, "net_bonds_missing_per_nm2": 20.6, "shortest_distances_A": {"bicrystal": {"Ir–Ir": 2.59}, "bulk": {"Ir–Ir": 2.72}}}, "its_electrons": {"method": "r²SCAN", "percent_reflected_at_0.15_eV_below_the_Fermi_level_at_it_and_0.15_eV_above": [55, 54, 53], "least_and_most_Bader_charge_e": {"between_the_crystals": {"Ir": [-0.05, 0.03]}, "in_the_lower_crystal": {"Ir": 0.0}}}, "structure": {"repeat_in_the_plane_A": [[2.7188, 0.0, 0.0], [-1.3594, 8.9142, 0.0]], "lower_crystal": {"fills_the_heights_below_A": 0.263, "vectors_A": [[-2.7188, 0.0, 0.0], [-1.3594, -8.9142, 0.0], [-1.3594, -2.2804, 0.5864]], "atoms_A": [["Ir", 0.0, 7.188, 5.833]]}, "atoms_between_A": [["Ir", 0.0, 0.963, 0.557], ["Ir", 0.0, 7.598, 1.149], ["Ir", 1.359, 5.32, 1.74], ["Ir", 0.0, 3.036, 2.3], ["Ir", 1.359, 0.755, 2.902], ["Ir", 1.359, 7.39, 3.5], ["Ir", 0.0, 5.112, 4.096], ["Ir", 1.359, 2.84, 4.626], ["Ir", 0.0, 0.553, 5.245], ["Ir", 0.0, 7.186, 5.853], ["Ir", 1.359, 4.912, 6.464], ["Ir", 0.0, 2.651, 6.935], ["Ir", 1.359, 0.344, 7.577], ["Ir", 1.359, 6.985, 8.187], ["Ir", 0.0, 4.741, 8.905], ["Ir", 1.359, 2.406, 9.198], ["Ir", 0.0, 0.202, 9.967], ["Ir", 0.0, 6.857, 10.53], ["Ir", 0.0, 2.481, 11.39], ["Ir", 1.359, 4.775, 11.528], ["Ir", 1.359, 7.998, 12.491], ["Ir", 1.359, 1.266, 13.225], ["Ir", 0.0, 3.672, 13.68], ["Ir", 1.359, 5.887, 14.176], ["Ir", 0.0, 8.118, 14.829], ["Ir", 0.0, 1.519, 15.494], ["Ir", 1.359, 3.798, 16.027], ["Ir", 0.0, 6.068, 16.573], ["Ir", 1.359, 8.353, 17.19], ["Ir", 1.359, 1.72, 17.8], ["Ir", 0.0, 4.001, 18.37], ["Ir", 1.359, 6.279, 18.916], ["Ir", 0.0, 8.559, 19.532], ["Ir", 0.0, 1.928, 20.137], ["Ir", 1.359, 4.206, 20.711], ["Ir", 0.0, 6.485, 21.281], ["Ir", 1.359, 8.765, 21.877], ["Ir", 1.359, 2.136, 22.473], ["Ir", 0.0, 4.418, 23.054], ["Ir", 1.359, 6.697, 23.632]], "upper_crystal": {"fills_the_heights_above_A": 23.933, "vectors_A": [[2.7188, 0.0, 0.0], [1.3594, 8.9142, 0.0], [1.3594, 2.2804, 0.5864]], "atoms_A": [["Ir", 1.359, 1.727, 17.776]]}}, "run_times": ["r²SCAN relaxation between two leads, in our DFT code (64 atoms): 14 s on one H200.", "r²SCAN transmission in our DFT code (92 atoms): 315 s on one H200.", "PBEsol transmission in our DFT code (92 atoms): 178 s on one H200.", "LAK transmission in our DFT code (92 atoms): 360 s on one H200.", "PBEsol+SOC transmission in our DFT code (92 atoms): 3,315 s on one H200."]}